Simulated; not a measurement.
{"title": "Selective deposition: the packing of a layer of aniline on Si₀.₅Ge₀.₅(100)-(2×1), with one H on each dimer atom", "series": [{"series": "Selective deposition: a layer of aniline on each surface", "what_changes": "the surface"}, {"series": "Selective deposition: a layer of each inhibitor on Si₀.₅Ge₀.₅(100)-(2×1), with one H on each dimer atom", "what_changes": "the inhibitor"}], "layer": "a layer of C₆H₆N and H from aniline, held by N–Si bonds, in which each molecule has opened one of the face's own bonds", "equation": "aniline → C₆H₆N* + H*", "notation": "A star marks what is bound to the surface. The bonds to the face that are named or listed are only those of each molecule's largest fragment.", "method": {"slab": "The slab was cut from the bulk crystal, with 7 atomic layers and an H-capped back. The lowest 2 layers and their H are held. For this record DFT relaxed all but the 32 held atoms of the slab's 80 (Ge₂₈Si₂₈H₂₄), in a periodic cell of 11.07 by 11.07 Å at 90° (1.22 nm²) that is 30 Å high.", "dft": "Plane-wave PAW DFT, with a cutoff of 510 eV (around which the plane waves fade out), a 2×2 mesh of k-points shifted from Γ by 0.5 and 0.5 of a step, Gaussian smearing of 0.01 eV and a dipole correction. Each gas is one molecule in a box, at the same cutoff. Structures were converged on r²SCAN+rVV10's own forces, nearly always to 0.04 eV/Å, and to 0.1 unless a doubt says otherwise, by our optimiser, in which a learned potential only chooses the next point. Each energy is then a single point with a search for lower electronic states, magnetic ones included. The values in HSE06-D3(BJ), optB88-vdW, rev-vdW-DF2 and ωB97M-V are such single points on r²SCAN+rVV10's structures, and not those methods' own minima or saddles.", "form": "Its form is the product of a first reaction on the clean face: scission of its N–H bond. Each molecule adds across a bond of the face's, which opens. Only bonds between the same elements as in that reaction, at about the same depths, were tried, and at most one at each of the face's atoms.", "search": "Molecules were added one at a time, from 333 starts in all, which the potential PET-MAD (PET-MAD-S 1.6, learned from r²SCAN without spin), with D3(BJ) added, relaxed and ranked. In that search each took the lowest site that was left, and the earlier ones kept theirs, though DFT may have preferred other sites at each coverage. The best were also annealed from 450 K with a second learned potential. At each listed coverage DFT took a few steps from the best few of each search, and relaxed the lowest. A lower packing may exist."}, "known_errors": ["This method's transition states missed our check against measurements: r²SCAN+rVV10 put 18 of 19, mostly of small molecules on silicon and metals, lower against the gas than experiments do, and was off by 0.38 eV on average (76% of their mean size, or 3.7 decades in a rate at 250 °C), and rev-vdW-DF2 by 0.30 eV (59%). A second check judged r²SCAN+rVV10's mean errors by pass marks that we fixed beforehand. Its measurements are mostly of small molecules, and its desorptions mostly of weakly bound ones, near 200 K. The 55 free-energy barriers to desorption from metals were 22% off, mostly too high, which passes, but is no better than guessing one value for all (rev-vdW-DF2 was 30% off, mostly too low, and misses). Without Au and Ag r²SCAN+rVV10's error is 32%, which would miss. The 31 on bare oxides and graphite were 18% off, which passes (rev-vdW-DF2 was 29% off, and misses). The 20 prefactors of desorption were 1.5 decades off, mostly too high, which only just passes, but is no better than guessing one value for all. The 16 free-energy barriers to a first reaction on metals were 26% off, mostly too low, which misses (rev-vdW-DF2 was 26% off, mostly too low, and misses). The 14 free-energy barriers to a layer's decomposition on metals were 51% off, mostly too high, which misses, and is no better than guessing one value for all (rev-vdW-DF2 was 50% off, and misses). The worst was four times too high, in a perfect layer that left its fragments no free site, and 3 more layers gave no value. The 10 chances that a precursor reacts at a collision were 4.2 decades off, too high in 8, which misses, and is no better than guessing one value for all (rev-vdW-DF2 was 4.0 decades off, too high in 8, and misses). About half of those references are our estimates from the dose that saturates a face, whereas the calculation is for its best site. The 12 chances that H₂ or CH₄ reacts at a collision with a metal were 1.6 decades off, too high in 12, which passes (rev-vdW-DF2 was 1.0 decades off, too high in 10, and passes). The 43 full layers' densities were 27% off, which misses. On metals the outcome was right for 42 of 43 molecules that react on heating, and 18 of 27 that leave whole, which misses. Another 5 of its slowest cases hadn't ended. No rate was checked for a precursor of Mo, Ru or Hf, on a native oxide, or for any precursor on a layer.", "Of 30 random early layers that were searched again, twice as hard and from another seed, 28 (nine on conductors) were compared in r²SCAN+rVV10, as the other two had since been given another form. The full layer's count changed in 10 (36%), by one molecule in seven and by two in three, so its density is rough. At the same coverage the mean energy of adding moved by 0.05 eV on average (4% of its mean size), either way. The first molecule's moved by over 0.1 eV in five, and by 0.69 eV (32%) at most.", "The alloy is one random arrangement, with each layer half Ge and every dimer Si–Ge, whereas Ge gathers at a real face.", "Every molecule takes one form, that of the first on the clean face, and counts only if it lies about as close to the face as that. Later reactions, such as further bonds to the face or cross-links, are left out, as are the barriers to adding each molecule. The cell holds a whole number of molecules, so the density comes in steps of 0.82 per nm². A real layer has disorder and gaps that so small a cell can't show.", "Energies are electronic ones, extrapolated to no smearing, with no zero-point, thermal or entropy terms and no spin–orbit coupling. They hold for this slab and coverage, and the slab's size wasn't varied for this case.", "These are calculated steps on ideal slabs, and no forecast of whether or where a film grows, even where the methods agree. A rule that we built on such steps called 22 of 50 published cases of selective deposition rightly (44%), where always saying “no selectivity” gets 25.", "Our H-terminated SiGe(100) is taken to keep all its H, but a dimer's loss of H₂ costs only 1.7 eV on average in r²SCAN+rVV10. So a hot face has some bare dimers, whose reactions are left out, and can outweigh those that are given."], "coverages": {"about": "An energy of adding is the equation's, for each molecule that was added since the row before, and is negative where that is favourable. Heights are those of each molecule's top atom above the clean face's four highest heavy atoms. The hidden share and the widest opening (a circle's diameter) are of the molecules' van der Waals spheres, seen from straight above. The spacing is the mean distance to the nearest molecule's foot. Charges are Bader's, for each molecule's largest fragment. All but the energies are r²SCAN+rVV10's.", "in_order": [{"molecules": 0, "per_nm2": 0.0, "dipole_e_Å": 0.01, "levels_from_the_vacuum_eV": {"highest_filled": -5.06, "lowest_empty": -3.38}}, {"molecules": 1, "per_nm2": 0.8, "energy_of_adding_eV": {"r²SCAN+rVV10": -0.52, "rev-vdW-DF2": -0.47, "optB88-vdW": -0.66, "HSE06-D3(BJ)": -0.58, "ωB97M-V": -0.68}, "bonds_to_the_face": {"N–Si": {"for_each_molecule": 1.0, "mean_Å": 1.74}}, "heights_Å": [4.9], "spacing_Å": 11.1, "hidden_share": 0.29, "widest_opening_Å": 8.2, "charge_e": -0.79, "dipole_e_Å": 0.05, "levels_from_the_vacuum_eV": {"highest_filled": -5.0, "lowest_empty": -3.29}}, {"molecules": 2, "per_nm2": 1.6, "bonds_to_the_face": {"N–Si": {"for_each_molecule": 1.0, "mean_Å": 1.74}}, "heights_Å": [4.9, 5.1], "spacing_Å": 5.1, "hidden_share": 0.53, "widest_opening_Å": 5.6, "charge_e": -0.79, "dipole_e_Å": 0.06, "levels_from_the_vacuum_eV": {"highest_filled": -4.94, "lowest_empty": -3.24}}, {"molecules": 3, "per_nm2": 2.4, "bonds_to_the_face": {"N–Si": {"for_each_molecule": 1.0, "mean_Å": 1.75}}, "heights_Å": [4.8, 5.0, 5.2], "spacing_Å": 5.1, "hidden_share": 0.76, "widest_opening_Å": 3.7, "charge_e": -0.79, "dipole_e_Å": 0.11, "levels_from_the_vacuum_eV": {"highest_filled": -4.89, "lowest_empty": -3.2}}, {"molecules": 4, "per_nm2": 3.3, "is": "the full layer", "bonds_to_the_face": {"N–Si": {"for_each_molecule": 1.0, "mean_Å": 1.75}}, "heights_Å": [5.1, 5.1, 5.2, 5.3], "spacing_Å": 5.1, "hidden_share": 0.94, "widest_opening_Å": 1.1, "charge_e": -0.79, "dipole_e_Å": 0.12, "levels_from_the_vacuum_eV": {"highest_filled": -4.85, "lowest_empty": -3.19}}]}, "full_layer": {"criterion": "By our own criterion the layer is full once further molecules would each gain over 0.5 eV less than the first, on average. That is the least limit that we use.", "molecules": 4, "per_nm2": 3.3, "beyond": "The search saw no open site left of the sort that this form needs.", "count_by_each_method_among_the_listed_coverages": {"r²SCAN+rVV10": 4, "rev-vdW-DF2": 4, "optB88-vdW": 4, "HSE06-D3(BJ)": 4, "ωB97M-V": 4}}, "values": [{"quantity": "the energy of adding the first molecule", "eV": {"r²SCAN+rVV10": -0.52, "rev-vdW-DF2": -0.47, "optB88-vdW": -0.66, "HSE06-D3(BJ)": -0.58, "ωB97M-V": -0.68}, "agreement": "The slab's 5 methods with dispersion agree on the sign, and span 0.21 eV, or 40% of r²SCAN+rVV10's value."}, {"quantity": "the mean energy of adding a molecule, up to the full layer", "eV": {"r²SCAN+rVV10": -0.52, "rev-vdW-DF2": -0.42, "optB88-vdW": -0.64, "HSE06-D3(BJ)": -0.61, "ωB97M-V": -0.73}, "agreement": "The slab's 5 methods with dispersion agree on the sign, and span 0.31 eV, or 60% of r²SCAN+rVV10's value."}], "structure": {"about": "The full layer as r²SCAN+rVV10 relaxed it, in Å, without the hydrogens on carbon. The vacuum lies along +z.", "cell_in_the_plane": [[11.07, 0.0], [0.0, 11.07]], "molecules": ["N 10.87 5.76 16.89; C 10.27 4.87 17.80; C 9.18 5.28 18.56; C 8.61 4.42 19.50; C 9.11 3.13 19.67; C 10.19 2.72 18.90; C 10.77 3.57 17.97; H 10.50 6.69 16.99; H 9.65 6.95 15.13", "N 0.27 11.00 16.82; C -0.61 10.34 17.69; C -0.18 9.21 18.41; C -1.03 8.59 19.31; C -2.33 9.06 19.49; C -2.76 10.16 18.77; C -1.92 10.80 17.87; H 1.22 10.66 16.92; H 1.43 9.66 15.14", "N 5.82 5.49 16.85; C 4.94 4.81 17.71; C 5.38 3.68 18.42; C 4.53 3.04 19.31; C 3.23 3.49 19.50; C 2.79 4.60 18.78; C 3.63 5.25 17.89; H 6.77 5.15 16.96; H 6.96 4.11 15.20", "N 5.37 0.21 16.86; C 4.75 -0.66 17.77; C 3.64 -0.24 18.51; C 3.05 -1.08 19.44; C 3.54 -2.37 19.64; C 4.63 -2.80 18.89; C 5.23 -1.96 17.97; H 5.02 1.15 16.97; H 4.07 1.36 15.15"], "atoms_of_the_face_that_they_are_bonded_to": "Si 5.34 5.88 15.22; Ge 8.57 8.05 15.12; Si 5.78 -0.27 15.23; Ge 8.06 3.04 15.16; Si 11.33 5.30 15.27; Ge 2.54 8.60 15.13; Si -0.22 11.38 15.18; Ge 3.00 2.47 15.14"}, "notes_on_the_results": {"doubts": ["By r²SCAN+rVV10 this form wouldn't be taken up in 100 s at 100 Pa and then stay for a second, between 100 and 300 °C, so the layer may not form."]}, "run_times": ["search for a layer's packing with the learned potential PET-MAD and D3(BJ), 5 runs (94 to 150 atoms): 2 to 558 s each on 32 vCPUs (AMD EPYC).", "r²SCAN+rVV10 relaxation, with the learned potential PET-MAD choosing the steps, 3 runs (80 to 122 atoms): 41 to 335 s each on 16 vCPUs (AMD EPYC, Intel Xeon).", "r²SCAN+rVV10 single point, with a search for lower electronic states, 7 runs (80 to 136 atoms): 84 to 558 s each on 16 vCPUs (AMD EPYC, Intel Xeon).", "anneals by molecular dynamics, and relaxations with a learned potential, and not DFT, 4 runs (94 to 136 atoms): 148 to 202 s each on one shared H100.", "r²SCAN+rVV10 start of a relaxation, with the learned potential PET-MAD choosing the steps, 20 runs (94 to 136 atoms): 45 to 323 s each on 16 vCPUs (AMD EPYC, Intel Xeon).", "r²SCAN+rVV10 relaxation of a molecule in the DFT code, with the learned potential PET-MAD choosing the steps (14 atoms): 44 s on 8 vCPUs (AMD EPYC).", "r²SCAN+rVV10 single point of a molecule in the DFT code, with a search for lower electronic states (14 atoms): 64 s on 8 vCPUs (AMD EPYC).", "search for a layer's weakest molecule with the learned potential PET-MAD and D3(BJ) (136 atoms): 68 s on 16 vCPUs (AMD EPYC).", "rev-vdW-DF2 single point, with a search for lower electronic states, 5 runs (80 to 136 atoms): 74 to 365 s each on 16 vCPUs (AMD EPYC, Intel Xeon).", "optB88-vdW single point, with a search for lower electronic states, 5 runs (80 to 136 atoms): 49 to 185 s each on 16 vCPUs (AMD EPYC, Intel Xeon).", "HSE06-D3(BJ) single point, with a search for lower electronic states, 5 runs (80 to 136 atoms): 501 to 1,413 s each on 16 vCPUs (AMD EPYC, Intel Xeon).", "ωB97M-V single point, with a search for lower electronic states, 5 runs (80 to 136 atoms): 2,374 to 4,436 s each on 16 vCPUs (AMD EPYC, Intel Xeon).", "rev-vdW-DF2 single point of a molecule in the DFT code, with a search for lower electronic states (14 atoms): 30 s on 8 vCPUs (AMD EPYC).", "optB88-vdW single point of a molecule in the DFT code, with a search for lower electronic states (14 atoms): 28 s on 8 vCPUs (AMD EPYC).", "HSE06-D3(BJ) single point of a molecule in the DFT code, with a search for lower electronic states (14 atoms): 70 s on 8 vCPUs (Intel Xeon).", "ωB97M-V single point of a molecule in the DFT code, with a search for lower electronic states (14 atoms): 86 s on 8 vCPUs (AMD EPYC)."]}